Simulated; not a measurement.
{"formula": "Ho2NiAs2", "space_group": "P6_3/mmc", "property": "phonon-limited electrical resistivity", "method": {"name": "Harmonic phonons and their coupling to the electrons by linear response in r²SCAN, without spin–orbit coupling, and then the Boltzmann equation, whose result our own script scales to the converged plasma energy", "program": "our DFT code", "known_error": "In our tests it gave 0.35 to 1.6 times the measured resistivities of 37 compounds, and typically 0.85 times, but no crystal in those tests has 4f moments."}, "notes": ["The mesh of phonons stands for a supercell 12 Å wide. The electrons' smearing of 0.4 eV, with which the phonons were calculated, can hide a weak charge-density wave. For the sums over the Fermi surface, the phonons and their coupling were interpolated onto a much denser mesh.", "The resistivity that is given without an axis is the inverse of the conductivity's mean over directions, the mean free path is a mean too, and the plasma energy a root mean square.", "The wire is a square one along the best of three directions at right angles, whose walls scatter every electron diffusely. Wires in other directions may differ: in our two tests on cubic metals, they gave up to 7% more in NiAl, and about twice as much in ReO₃.", "The 4f moments of Ho, which would scatter the carriers too, are left out.", "In our tests on 20 superconductors, λ in r²SCAN was typically 1.5 times the value inferred from experiment.", "The remaining notes are on the crystal's structure and ground state.", "Ho is calculated as trivalent, with its 4f electrons held in the core, so their moment and levels are left out. Its PAW file is pslibrary's, regenerated with an added f projector that was set by agreement with VASP."], "caution": "Some of these results are doubtful; see the notes after them.", "structure": {"cell": {"a": 4.06, "c": 14.126}, "sites": [["Ho", "4f", "1/3", "2/3", 0.6175], ["Ni", "2b", 0, 0, 0.25], ["As", "2a", 0, 0, 0], ["As", "2c", "1/3", "2/3", 0.25]], "relaxed_in": "r²SCAN", "starting_structure": "a calculated one from the Materials Project"}, "values": {"resistivity_300K_microohm_cm": 67, "resistivity_by_axis_300K_microohm_cm": {"a": 54, "c": 130}, "resistivity_rise_300K_percent_per_K": 0.35, "resistivity_77K_microohm_cm": 13, "resistivity_of_8nm_wire_along_best_of_three_axes_300K_microohm_cm": 100, "current_weighted_mean_free_path_300K_nm": 8.0, "drude_lifetime_300K_fs": 17, "electronic_thermal_conductivity_by_wiedemann_franz_300K_W_per_m_K": 11, "plasma_energy_eV": 2.1, "plasma_energy_by_axis_eV": {"a": 2.3, "c": 1.7}, "root_mean_square_fermi_speed_1e6_m_per_s": 0.41, "states_of_both_spins_at_fermi_level_per_eV_per_atom": 0.2, "electron_phonon_coupling_lambda": 0.24, "transport_electron_phonon_coupling": 0.24, "phonon_energy_below_which_half_of_the_transport_coupling_lies_meV": 11, "phonon_energy_below_which_half_of_the_resistivity_at_77K_lies_meV": 7.5}, "ground_state": {"method": "r²SCAN", "program": "our DFT code", "energy_above_hull_meV_per_atom": 27, "magnetic_order_without_4f_moments": "none"}, "notes_on_the_results": {"notes": ["The density of states is averaged over much less than 0.1 eV, and a mean over that range differs from it.", "In μΩ cm, the resistivity is 1207 times the transport coupling, λ_tr, over the square of the plasma energy in eV, times 0.97 for how fully 300 K excites the phonons, and times 1.04 for the rest: the current favours the states that scatter least, and the bands change within kT of the Fermi level. The rise with temperature and the value at 77 K are by Ziman's formula, which at 77 K lay 10 to 80% above the full Boltzmann equation in our tests.", "The mean free path isn't scaled to the converged plasma energy, and its convergence with the mesh for the Fermi surface wasn't checked. With an eighth of the points on the mesh for the Fermi surface, the resistivity comes out within 1%, and changes by up to 3% along single directions, and the wire's differs by under 1%. The density of states on the mesh for the Fermi surface is 4% below the converged one, so λ is probably about as much too low. The figure that is given for the states at the Fermi level is the converged one, and not the mesh's. The phonons' own mesh wasn't refined. The phonons were calculated directly at none of the wavevectors that would double the primitive cell, so an instability there could be missed."]}, "run_times": {"this_property": ["Our DFT code, r²SCAN single point, 2 runs (10 atoms): 8 s (72 k-points) and 28 s (576 k-points) on 4 vCPUs (AMD EPYC).", "Our DFT code, r²SCAN relaxation (10 atoms, 243 k-points, 2 steps): 12 s on 4 vCPUs (AMD EPYC).", "Our DFT code, r²SCAN DFPT electron–phonon coupling with its ground state, Boltzmann resistivity and Eliashberg equations (10 atoms, 243 k-points, 9-point q-mesh, 4,608-point fine k- and q-mesh): 25 min on 60 vCPUs (Intel Xeon).", "Together these used 25 vCPU-hours."]}}